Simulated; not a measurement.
{"formula": "AgBiSe2", "space_group": "R-3m", "property": "point defect", "of": {"defect": "Pb on Bi's site"}, "method": {"name": "HSE06 supercell at one k-point, with the atoms held where r²SCAN left them after a search in PBEsol, and corrected for its size", "program": "VASP 6.6.1, with our DFT code for the band gap and the permittivities, and pydefect 0.10.1 for the correction"}, "notes": ["Charges from +1 to −1 were calculated, in a supercell of 48 atoms whose images lie 10.9 Å apart. There, at one mean-value k-point, away from Γ, VASP relaxed eight defect structures with PBEsol, and then, with r²SCAN, the best at each charge that the defect held. A relaxation stops, often at its first step in the second functional, once it is predicted to gain under 4 meV more in the first or 8 meV in the second, and that gain is counted. One that runs out of steps may have up to 50 meV left. The size correction (after Kumagai and Oba) uses a static permittivity of 41 to 105 by axis.", "Spin–orbit coupling is left out, and could move a level in the 6p shell of Pb by half an eV or more, though hardly one in its 6s shell.", "Only the nearest neighbours are listed, so longer bonds may be left out.", "A shallow level's depth isn't the hybrid's own, since the model takes its mass and permittivity from the study in r²SCAN.", "The remaining notes are on the crystal's structure and ground state.", "A measured crystal that otherwise matches it is reported with a distortion to a lower symmetry, which the calculated one lacks.", "r²SCAN puts Cu's and Ag's filled d levels too high, so such a compound's gap is typically 0.6 to 1.1 eV too narrow, and can close.", "With spin–orbit coupling a gap in r²SCAN is usually too narrow, so it needn't be nearer the real one than the gap without."], "caution": "Some of these results are doubtful; see the notes after them.", "values": {"host_band_gap_eV": 0.72, "stable_charges": [0, -1], "transition_levels": [{"charges": "0/-1", "above_valence_band_eV": 0.0, "below_conduction_band_eV": 0.72, "kind": "shallow acceptor"}]}, "structure": {"cell": {"a": 4.171, "c": 19.801}, "sites": [["Ag", "3a", 0, 0, 0], ["Bi", "3b", 0, 0, 0.5], ["Se", "6c", 0, 0, 0.2538]], "relaxed_in": "r²SCAN", "starting_structure": "a measured one from the Crystallography Open Database"}, "ground_state": {"method": "r²SCAN", "program": "our DFT code", "energy_above_hull_meV_per_atom": 0, "magnetic_order": "none"}, "notes_on_the_results": {"notes": ["VASP then ran HSE06 on two of the defect's structures and on the perfect cell, with the atoms held. Those are the states that were stable in r²SCAN or might become so, and the hybrid hasn't tested any other charge. The valence-band top is the perfect cell's highest level, moved by r²SCAN's step from its k-point to the true top, and the gap of 0.7 eV is HSE06's by our DFT code. These values leave out spin–orbit coupling, which narrows the ground state's gap by 0.28 eV.", "As the Fermi level rises through the gap, the defect's charge goes from 0 to −1. (0/−1) is shallow: no deeper state of its hole was found, and a hydrogen-like model with a calculated band mass of 0.26 free-electron masses binds it by under 0.01 eV. No positive state was found to be stable in the gap.", "Counting from the valence-band top, the study from r²SCAN's energies, in the same gap, has (0/−1) shallow, under 0.01 eV from the valence-band top by a hydrogen-like model.", "At a charge of −1, it has 6 Se at 3.06 Å, where Bi had 6 Se at 2.96 Å.", "In HSE06 some of the charge is in a band at a charge of 0, so that state is left out.", "These further numbers aren't settled. A state at a charge of 0 isn't counted, since some of the charge is in a band. If it is counted, then by HSE06's own states, at 0 and −1, (0/−1) lies 0.22 eV inside the valence band. The energy of so spread a hole depends on the cell. At its one k-point, the perfect crystal's highest filled level lies 0.46 eV below the valence-band top, and the hole gains up to 0.11 eV by exchange with itself.", "The remaining notes are on the crystal's structure and ground state.", "The crystal's relaxation began in space group P-3m1 with 12 atoms in the primitive cell, and ended within 0.03 Å of the higher symmetry of space group R-3m.", "Learned potentials relaxed some other structures of this formula and put them higher, and DFT didn't calculate them, so one may still be lower."], "on_the_method": {"known_error": "Only two deep acceptors' levels were checked, which were 0.06 and 0.13 eV deeper than measured."}}, "run_times": {"this_property": ["Our DFT code, HSE06 single point with band energies (4 atoms, 196 k-points, bands at 7 k-points): 80 s on 16 vCPUs (AMD EPYC).", "Our DFT code, HSE06 single point (4 atoms, 196 k-points): 23 s on 16 vCPUs (AMD EPYC).", "Our DFT code, r²SCAN single point with band energies (4 atoms, 196 k-points, bands at 4 k-points): 7 s on 4 vCPUs (AMD EPYC).", "Our DFT code, r²SCAN DFPT Γ-point phonons, permittivity and Born charges with their ground state (4 atoms, 256 k-points, 1,372-point k-mesh for the density and further k-points of its own for the field's response): 53 s on 16 vCPUs (AMD EPYC).", "pydefect, finite-size charge corrections, 8 runs: 2 to 3 s each on 4 vCPUs, summing to 20 s.", "Its runs, timed or not, include those on the perfect crystal, and the semilocal search for the defect's structures."]}}